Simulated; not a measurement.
{"formula": "BaMg2Sb2", "space_group": "P-3m1", "property": "relaxed structure and formation energy", "method": {"name": "r²SCAN+rVV10", "program": "dft", "known_error": "On compounds with a large volume per atom in our tests, it missed measured formation enthalpies by 0.06 eV per atom and volumes by 1.7% on average."}, "notes": ["A learned potential took the relaxation's first steps, and DFT finished it. No distortion of lower symmetry was looked for, except any that an order of spins or orbitals brings, so the crystal may be unstable against one.", "The values with spin–orbit coupling rest on a further run, with no atom moved. All the others leave it out.", "The hull is built from a list of measured and predicted phases of these elements, in the same method. Most of those were relaxed by a learned potential and then loosely by DFT, which in a few left the potential's cell as it was.", "The formation energy is relative to bcc Ba, hcp Mg and rhombohedral Sb.", "Without spin–orbit coupling, a narrow gap in r²SCAN+rVV10 of a compound of Sb, Te, Hg or Tl can be too wide as well as too narrow.", "With spin–orbit coupling a gap in r²SCAN+rVV10 is usually too narrow, so it needn't be nearer the real one than the gap without."], "caution": "Some of these results are doubtful; see the notes after them.", "structure": {"cell": {"a": 4.773, "c": 8.144}, "sites": [["Ba", "1a", 0, 0, 0], ["Mg", "2d", "1/3", "2/3", 0.3764], ["Sb", "2d", "1/3", "2/3", 0.7315]], "relaxed_in": "r²SCAN+rVV10", "before_relaxation": {"source": "a measured one from the Crystallography Open Database", "space_group": "P-3m1", "cell": {"a": 4.77, "c": 8.1}, "sites": [["Ba", "1a", 0, 0, 0], ["Mg", "2d", "1/3", "2/3", 0.3753], ["Sb", "2d", "1/3", "2/3", 0.732]]}}, "values": {"formation_energy_eV_per_atom": -0.958, "energy_above_hull_meV_per_atom": 0, "cohesive_energy_eV_per_atom": 3.25, "band_gap_eV": 1.16, "gap_is_direct": false, "least_direct_gap_eV": 1.93, "density_g_per_cm3": 4.44, "volume_Å3_per_atom": 32.14, "magnetic_order": "none", "formation_energy_with_spin_orbit_eV_per_atom": -0.958, "band_gap_with_spin_orbit_eV": 0.95, "least_direct_gap_with_spin_orbit_eV": 1.77, "dimensions_of_bonding": 3, "is_polar": false, "nearest_neighbours_Å": {"Mg–Sb": 2.89, "Ba–Sb": 3.52}, "neighbours": {"Ba": "6 Sb at 3.52 Å and 6 Mg at 4.12 Å", "Mg": "4 Sb at 2.89 Å, 3 Mg at 3.41 Å and 3 Ba at 4.12 Å", "Sb": "4 Mg at 2.89 Å and 3 Ba at 3.52 Å"}, "lowest_mixture_of_other_formulas": [{"formula": "Ba2Mg2Sb3", "space_group": "C2/m", "share_of_atoms": 0.7, "formation_energy_eV_per_atom": -1.034, "structure_is_from": "Alexandria"}, {"formula": "Mg3Sb2", "space_group": "Ia-3", "share_of_atoms": 0.25, "formation_energy_eV_per_atom": -0.492, "structure_is_from": "the Materials Project"}, {"formula": "Mg", "share_of_atoms": 0.05}], "energy_above_that_mixture_meV_per_atom": -112}, "measured": ["Measured at an unlisted temperature: a = 4.770 Å and c = 8.100 Å (Zeitschrift für Naturforschung B 32, 612, 1977; COD 7221202). The relaxed volume is 0.7% larger. In the measured cell, the relaxed fractional coordinates put every atom within 0.01 Å of its measured place.", "Measured: density 4.47 g/cm³ (Al2CaSi2 type, X-ray density).", "Measured: volume 31.92 Å³/atom (diffraction)."], "notes_on_the_results": {"notes": ["The Mg₃Sb₂ in the mixture lies 7 meV per atom below its usual form, which is in space group P-3m1 (COD 1539534).", "Learned potentials relaxed some other structures of this formula and put them higher, and DFT didn't calculate them, so one may still be lower. The nearest is in space group Pnma, and is estimated to lie about 40 meV per atom higher.", "The relaxed crystal is itself among the listed phases, one from the Materials Project, and the Materials Project or the COD lists a sample in its space group.", "No moments survive from a start with parallel spins.", "The band gap is indirect, from Γ to M. The least direct gap lies at a point near k = (0.5, 0, 0.4). Here k is in the reciprocal axes of the conventional cell."]}, "run_times": {"relaxation_and_ground_state": ["r²SCAN+rVV10 single point, 3 runs (5 atoms): from 7 s (48 k-points) to 10 s (75 k-points, spin-polarised) on 4 vCPUs (AMD EPYC), summing to 26 s.", "r²SCAN+rVV10 relaxation (5 atoms, 75 k-points, 4 steps): 20 s on 4 vCPUs (AMD EPYC).", "r²SCAN+rVV10 single point with band energies, 3 runs (5 atoms, 75 k-points): from 7 s (bands at 40 k-points) to 12 s (bands at 68 k-points) on 4 vCPUs (AMD EPYC), summing to 29 s.", "r²SCAN+rVV10+SOC single point with band energies (5 atoms, 48 k-points, bands at 11 k-points): 28 s on 4 vCPUs (AMD EPYC).", "r²SCAN+rVV10+SOC single point with band energies (5 atoms, 48 k-points, with a search for the band edges): 50 s on 16 vCPUs (Intel Xeon).", "Together these used 20 vCPU-minutes."]}}